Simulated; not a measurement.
{"formula": "Ca3Ag2Au", "space_group": "P4/mmm", "property": "Bader charges", "method": {"name": "r²SCAN, with Bader's analysis of the density", "program": "our DFT code", "known_error": "In our tests on over 100 crystals, our DFT code's and VASP's mean charges of an element differed by 0.01 e in the median, and by about 0.3 e at most, in perchlorates, where our DFT code's match a calculation with all the electrons."}, "notes": ["A Bader charge is not an oxidation state: in a salt it's usually smaller, and in an alloy it also counts how the atoms share the space.", "Our own script averages the atoms' charges, and gives any maximum of the density on a bond between two like atoms of a non-metal or metalloid to those atoms.", "Electrons between the atoms, as in an electride, count as an atom's unless the density has a maximum there.", "The values leave out spin–orbit coupling."], "values": {"mean_charges_e": {"Ca": 1.35, "Ag": -1.26, "Au": -1.53}, "mean_basin_volumes_Å3": {"Ca": 14.7, "Ag": 34.2, "Au": 34.6}}, "structure": {"cell": {"a": 3.66, "c": 10.972}, "sites": [["Ca", "1a", 0, 0, 0], ["Ca", "2g", 0, 0, 0.3409], ["Ag", "2h", 0.5, 0.5, 0.168], ["Au", "1d", 0.5, 0.5, 0.5]], "relaxed_in": "r²SCAN", "starting_structure": "a calculated one from the Alexandria database"}, "ground_state": {"method": "r²SCAN", "program": "our DFT code", "energy_above_hull_meV_per_atom": 33, "magnetic_order": "none"}, "run_times": {"this_property": ["Our DFT code, r²SCAN single point with Bader charges (6 atoms, 588 k-points): 32 s on 4 vCPUs (Intel Xeon)."]}}